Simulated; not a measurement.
{"formula": "Ca2Fe2O5", "space_group": "Pnma", "property": "the elastic constants, and the bulk, shear and Young's moduli", "method": {"name": "small strains, starting from the crystal as relaxed in rev-vdW-DF2", "program": "VASP 6.6.1", "run_in": "rev-vdW-DF2", "as_run": ["VASP strained the relaxed crystal, in rev-vdW-DF2."], "in_general": "The cell is strained slightly along each independent direction, its atoms are relaxed, and the elastic constants are read from the stresses, in the ground state's own method and magnetic order. The moduli are Hill's means for a dense polycrystal at 0 K. They say how a perfect crystal gives at first, and nothing of when it yields or breaks. Our DFT code, VASP or ABINIT gives the forces and stresses, and our own scripts fit the constants to them. Outside our DFT code they also relax the atoms, and they correct VASP's stress for its cutoff."}, "notes": ["VASP strained the relaxed crystal, in rev-vdW-DF2."], "structure": {"cell": {"a": 5.433, "b": 14.707, "c": 5.54}, "sites": [["Ca", "8d", 0.033, 0.1098, 0.4829], ["Fe", "4a", 0, 0, 0], ["Fe", "4c", 0.0534, 0.25, 0.9401], ["O", "4c", 0.3953, 0.25, 0.8678], ["O", "8d", 0.0282, 0.6402, 0.9222], ["O", "8d", 0.2228, 0.5193, 0.276]], "relaxed_in": "rev-vdW-DF2", "starting_structure": "a measured one from the Crystallography Open Database"}, "values": {"bulk_modulus_in_GPa": 127, "shear_modulus_in_GPa": 50, "Young's_modulus_in_GPa": 132}, "notes_on_the_results": {"notes": ["Elastic constants in GPa (atoms relaxed under strains of about 1%, x along a and y in the plane of a and b): C₁₁ = 185, C₁₂ = 92.9, C₁₃ = 89.9, C₂₂ = 189, C₂₃ = 102, C₃₃ = 197, C₄₄ = 59.8, C₅₅ = 39.6, C₆₆ = 57.0.", "A polycrystal, by Hill's mean: bulk modulus 127 GPa, shear modulus 49.8 GPa, Young's modulus 132 GPa, Poisson's ratio 0.33."]}, "run_times": {"this_calculation": ["The learned potential PET-OMat, finite-difference Hessian to precondition DFT's relaxation, 7 runs (36 atoms): 12 to 17 s each on 4 vCPUs (Intel Xeon), summing to 1.7 min.", "VASP, rev-vdW-DF2 relaxation in a fixed cell for the elastic constants, 7 runs (36 atoms, 400 k-points, spin-polarised): from 2.3 h (2 steps) to 10 h (7 steps) on 32 vCPUs, summing to 47 h.", "Together these used 1496 vCPU-hours."]}}